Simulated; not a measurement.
{"formula": "Sr3PbF8", "space_group": "I4/mmm", "property": "phonon spectrum", "method": {"name": "harmonic phonons by finite displacements in r²SCAN", "program": "The DFT code for the forces and phonopy 4.13 for the interpolation, with our own scripts for the force constants and sums", "known_error": "In our tests of r²SCAN on insulators without moments, the highest optical frequency at Γ, without any longitudinal shift, was typically 1.3% from the measured one (91 crystals) and the entropy at 298 K 1.2% (62), with nine in ten within about 6 and 4%, but one soft polar mode was 30% too low."}, "notes": ["The force constants are from frozen waves at 4 distinct wavevectors, on a superlattice that is at least 11 Å across.", "The LO–TO splitting is from Born charges and ε∞ found by perturbation theory with r²SCAN.", "The optical frequencies at Γ are without the shift of the longitudinal modes.", "The sums over the modes are given whether or not the crystal survives to each temperature, and leave out anharmonicity and thermal expansion.", "An instability between the calculated wavevectors could be missed, as could a weak one to a uniform strain.", "The Debye temperature is that of a Debye spectrum with the same mean frequency, and can lie far from the usual one, which rests on the sound waves.", "The dispersion's lines are in the reciprocal axes of the conventional cell, and run from Γ up to the wave that doubles the primitive cell. A point with * is interpolated, which is least sure for the lowest branches, and can make a real mode imaginary. At ζ = 0 the longitudinal modes have their shift for that direction.", "Wavevectors q are in the reciprocal axes of the conventional cell.", "The vibrations are calculated without spin–orbit coupling, which can shift them with such heavy atoms.", "The remaining notes are on the crystal's structure and ground state.", "Without spin–orbit coupling, the gap in r²SCAN of a halide of Tl or Pb is typically about 10% too narrow.", "With spin–orbit coupling a gap in r²SCAN is usually too narrow, so it needn't be nearer the real one than the gap without."], "structure": {"cell": {"a": 5.824, "c": 11.646}, "sites": [["Sr", "2a", 0, 0, 0], ["Sr", "4d", 0, 0.5, 0.25], ["Pb", "2b", 0, 0, 0.5], ["F", "16m", 0.247, 0.247, 0.1264]], "relaxed_in": "r²SCAN", "starting_structure": "a calculated one, made by putting other elements into a structure from the Materials Project or the Crystallography Open Database and relaxing it with the learned potential PET-OMat"}, "values": {"has_imaginary_modes": false, "highest_frequency_cm-1": 374, "optical_frequencies_at_gamma_cm-1": [89, 94, 94, 131, 140, 148, 148, 166, 168, 168, 168, 168, 168, 171, 182, 186, 186, 192, 194, 226, 226, 245, 245, 268, 271, 271, 280, 280, 280, 295, 332, 336, 350], "highest_longitudinal_frequency_at_gamma_cm-1": 374, "frequencies_at_zone_boundary_cm-1": {"q = (0, 0, 1)": [58, 58, 75, 75, 83, 107, 107, 124, 134, 141, 142, 160, 169, 169, 181, 185, 185, 190, 193, 193, 207, 207, 226, 236, 244, 252, 252, 280, 280, 281, 282, 282, 346, 351, 359, 366], "q = (1/2, 1/2, 0)": [62, 66, 67, 88, 91, 95, 107, 118, 130, 140, 153, 166, 185, 187, 194, 195, 202, 232, 233, 235, 239, 243, 243, 244, 247, 249, 254, 255, 259, 266, 275, 286, 309, 311, 329, 337], "q = (1/2, 0, 1/2)": [62, 68, 78, 83, 89, 116, 120, 135, 136, 141, 148, 148, 174, 176, 176, 184, 191, 202, 205, 211, 219, 225, 227, 239, 243, 251, 263, 268, 268, 275, 282, 292, 329, 334, 346, 355]}, "dispersion_cm-1": {"(ζ, 0, 0)": {"ζ = 0": [0, 0, 0, 89, 94, 100, 131, 140, 148, 148, 166, 168, 168, 168, 168, 171, 182, 186, 186, 192, 194, 202, 226, 245, 245, 268, 270, 271, 279, 280, 280, 295, 332, 336, 350, 373], "ζ = 1/2*": [61, 62, 74, 87, 99, 111, 116, 125, 135, 141, 161, 161, 163, 165, 175, 177, 197, 199, 212, 214, 222, 227, 234, 234, 244, 244, 250, 271, 276, 278, 286, 290, 330, 332, 337, 362], "ζ = 1": [58, 58, 75, 75, 83, 107, 107, 124, 134, 141, 142, 160, 169, 169, 181, 185, 185, 190, 193, 193, 207, 207, 226, 236, 244, 252, 252, 280, 280, 281, 282, 282, 346, 351, 359, 366]}, "(ζ, ζ, 0)": {"ζ = 0": [0, 0, 0, 89, 94, 100, 131, 140, 148, 148, 166, 168, 168, 168, 168, 171, 182, 186, 186, 192, 194, 202, 226, 245, 245, 268, 270, 271, 279, 280, 280, 295, 332, 336, 350, 373], "ζ = 1/4*": [46, 48, 78, 83, 88, 110, 111, 132, 146, 149, 155, 157, 169, 172, 181, 185, 198, 199, 202, 205, 207, 225, 230, 241, 252, 262, 266, 270, 271, 274, 282, 283, 326, 329, 341, 359], "ζ = 1/2": [62, 66, 67, 88, 91, 95, 107, 118, 130, 140, 153, 166, 185, 187, 194, 195, 202, 232, 233, 235, 239, 243, 243, 244, 247, 249, 254, 255, 259, 266, 275, 286, 309, 311, 329, 337]}, "(0, 0, ζ)": {"ζ = 0": [0, 0, 0, 94, 94, 96, 131, 140, 148, 148, 166, 168, 168, 168, 168, 168, 171, 182, 186, 186, 194, 226, 226, 245, 245, 263, 271, 271, 279, 280, 280, 295, 332, 336, 350, 374], "ζ = 1/2*": [36, 36, 66, 87, 87, 98, 125, 125, 128, 141, 164, 166, 166, 177, 178, 183, 183, 186, 187, 193, 193, 212, 212, 249, 249, 251, 267, 277, 277, 279, 279, 287, 340, 345, 354, 371], "ζ = 1": [58, 58, 75, 75, 83, 107, 107, 124, 134, 141, 142, 160, 169, 169, 181, 185, 185, 190, 193, 193, 207, 207, 226, 236, 244, 252, 252, 280, 280, 281, 282, 282, 346, 351, 359, 366]}}, "density_of_states": {"bin_width_cm-1": 20, "percent_of_modes": [0, 1, 2, 6, 6, 5, 5, 7, 8, 10, 9, 6, 9, 12, 4, 0, 6, 4, 1]}, "mean_frequency_cm-1": 201, "mean_frequency_by_element_cm-1": {"Sr": 146, "Pb": 83, "F": 237}, "debye_temperature_of_the_mean_frequency_K": 386, "widest_gap_cm-1": 14, "branch_groups": [{"branches": 32, "range_cm-1": [0, 295], "kinetic_energy_percent": {"F": 64, "Sr": 27}}, {"branches": 4, "range_cm-1": [309, 374], "kinetic_energy_percent": {"F": 92}}], "zero_point_energy_meV_per_atom": 37.4, "vibrational_free_energy_meV_per_atom": {"50 K": 37, "100 K": 34, "200 K": 19, "298 K": -7, "600 K": -127, "1000 K": -346}, "vibrational_entropy_J_per_K_mol_atoms": {"50 K": 2.4, "100 K": 8.6, "200 K": 20.6, "298 K": 29.4, "600 K": 46.0, "1000 K": 58.6}, "isochoric_heat_capacity_J_per_K_mol_atoms": {"50 K": 5.1, "100 K": 13.3, "200 K": 20.7, "298 K": 22.8, "600 K": 24.4, "1000 K": 24.7}, "isochoric_specific_heat_at_298_K_J_per_g_K": 0.441, "mean_on_site_force_constant_N_per_m": {"Sr": 128, "Pb": 108, "F": 67}, "rms_displacement_along_one_axis_at_298_K_Å": {"Sr": 0.085, "Pb": 0.09, "F": 0.107}, "rms_displacement_along_one_axis_at_0_K_Å": {"Sr": 0.04, "Pb": 0.034, "F": 0.065}, "rms_displacement_by_axis_at_298_K_Å": {"Sr": {"c": 0.086, "perpendicular to c": 0.085}, "Pb": {"c": 0.091, "perpendicular to c": 0.089}, "F": {"c": 0.107, "perpendicular to c": 0.106}}}, "ground_state": {"method": "r²SCAN", "program": "dft", "energy_above_hull_meV_per_atom": 0, "magnetic_order": "none"}, "notes_on_the_results": {"notes": ["The zone's boundary is listed only where a wave doubles the cell. The softest mode there has 76% of its kinetic energy on Pb and 15% on Sr, and moves the atoms mostly perpendicular to c. Pb moves furthest."]}, "run_times": {"this_property": ["r²SCAN single point, 11 runs (12 atoms, 4×4×4 k-mesh): 11 to 20 s each on 4 vCPUs (Intel Xeon), summing to 3.5 min.", "r²SCAN single point, 21 runs (24 atoms, 32 k-points): 10 to 23 s each on 16 vCPUs (Intel Xeon), summing to 5.2 min.", "r²SCAN DFPT permittivity and Born charges with their ground state (12 atoms, 75 k-points, further k-points of its own for the field's response): 8 s on 16 vCPUs (Intel Xeon).", "phonopy, phonon spectrum and thermal properties from given force constants (12 atoms): 3 s on 4 vCPUs (AMD EPYC).", "phonopy, phonon density of states from given force constants (12 atoms): 2 s on 4 vCPUs (AMD EPYC).", "phonopy, phonon dispersion from given force constants (12 atoms): 1 s on 4 vCPUs (AMD EPYC).", "Together these used 99 vCPU-minutes."]}}